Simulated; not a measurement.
{"property": "adsorption energy", "adsorbate": "SiHMe3", "adsorbate_name": "trimethylsilane", "adsorbate_formula": "C3H10Si", "surface": "bare Al(111)", "series": ["Adsorption of trimethylsilyl compounds, Me3SiX, on bare Al(111), changing the group X", "Adsorption of the methylsilanes on bare Al(111), changing the number of methyl groups", "Adsorption of SiHMe3 on the close-packed faces of bare metals, changing the metal"], "definition": "The energy of the slab with one adsorbate, less those of the relaxed clean slab and the free adsorbate, so that a negative one means binding. It has no zero-point, thermal or spin–orbit term.", "method": "Plane-wave PAW DFT, with a dipole correction and Gaussian smearing of 0.2 eV, extrapolated to none. r²SCAN+rVV10 relaxed the slabs at a cutoff of 570 eV with a shifted 2×2 mesh, and their energies are single points with a Γ-centred 3×3 mesh. rev-vdW-DF2 and vdW-DF2 each relaxed the lowest structure and its references again, with no search of its own (so a looser form may be lower in it) and with the slab scaled to its own lattice, at 510 eV (570 for vdW-DF2). The free adsorbate is in a box, at Γ with 0.01 eV of smearing, relaxed from a conformer that the learned potential OrbMol chose. The DFT code's cutoffs are the middle of a smooth edge, and its single points have its search for lower electronic states. The slab's runs have no spin.", "slab": "The slab was cut from the bulk crystal, with 4 atomic layers. The lowest 2 are held at the bulk's places. Its cell has 64 Al, and one adsorbate on one side, which is 0.91 per nm².", "search": "The learned potential PET-MAD with D3 and another learned potential proposed poses from 240 starts and 48 further moves. DFT took a few steps in 10 trials, and went on to relax 3. The search was for the whole molecule, and didn't look for its reactions, whose products may lie much lower. Starts were put in contact, so a barrier may lie between the gas and a structure here.", "known_errors": "Against 16 measured energies of NH₃ and small organic molecules on Cu, Ag, Au and Pt, r²SCAN+rVV10 failed our check. It missed them by 0.22 eV on average (31% of their mean), always binding too strongly, and changes between like cases by 0.22 eV (42%). The other methods' errors in the energies were 11% in rev-vdW-DF2, 34% in vdW-DF2 and 55% in RPBE (4 cases). None of those adsorbates had Si. Against the RPA on its own structures, on Cu, Ru, Mo and TiN, r²SCAN+rVV10 bound molecules more strongly by 0.42 eV on average (44%, in 38 cases), and atoms and radicals by 0.45 eV (12%, in 17). rev-vdW-DF2 did so by 21% and 13%. In 70 random cases, two searches that were at least as thorough as this one differed by over 0.05 eV in five (by up to 1.2 eV, or about 50%), and in a sixth only one of them found a minimum with the molecule whole. So a lower structure is missed in a few per cent or more. In 25 cases, 1.3 to 2 times the area moved the energy by 0.02 eV on average (1%), and 0.19 at most. On ten metallic faces two more held layers moved CO's and O's energies by 0.06 eV on average (2%), and by 0.13 at most.", "adsorption_energy_eV": {"r²SCAN+rVV10": -0.39, "rev-vdW-DF2": -0.41, "vdW-DF2": -0.33}, "agreement": "The 3 functionals agree on the sign. They span 0.08 eV, or 21% of r²SCAN+rVV10's value.", "in_r²SCAN+rVV10": {"geometry": {"about": "A bond here is a distance within 0.4 Å of the sum of two covalent radii, or 0.3 Å with H, and a partial one within about 0.7 Å.", "binding": "Its H is near enough to the surface's Al for a long or partial bond.", "bonds_to_the_surface": {"adsorbate H (which had bonds to 1 Si) to surface Al": {"ang": [2.01], "bond_index_ICOBI": [0.17]}}, "height_of_its_lowest_Si_over_the_outermost_Al_ang": 3.53, "its_most_changed_bonds_free_and_adsorbed_ang": {"Si–H": [[1.492, 1.521]]}, "largest_move_in_the_slab_but_for_H_ang": {"Al": 0.05}, "shortest_distance_to_its_periodic_images_ang": 7.07}, "parts_of_the_energy_eV": {"straining_the_slab": 0.0, "straining_the_adsorbate": 0.04, "joining_the_two_in_those_shapes": -0.43}, "rVV10's_term_within_the_whole_eV": -0.26, "bader_charges_e": {"warning": "Some basins in these runs were ill defined or lay off the nuclei, so these charges are less sure than usual.", "net_on_the_adsorbate's_atoms": -0.08, "at_its_closest_bonds_before_and_after": {"adsorbate H (which had bonds to 1 Si)": [-0.72, -0.79], "surface Al": [0.01, 0.26]}}, "dipole_of_the_free_adsorbate_debye": 0.62, "work_function_clean_and_covered_eV": [4.17, 3.51], "structure": {"about": "In Å, from the slab's nearest atom, with z along the outward normal.", "cell_ang": [[11.281, 0.0, 0.0], [-5.641, 9.77, 0.0], [0.0, 0.0, 28.0]], "adsorbate": ["Si -0.01 -0.03 3.53", "H 0.01 0.03 2.01", "C 1.77 -0.07 4.06", "H 2.28 -0.95 3.65", "H 1.86 -0.11 5.14", "H 2.31 0.82 3.70", "C -0.93 -1.58 3.98", "H -0.44 -2.47 3.57", "H -1.95 -1.56 3.58", "H -1.00 -1.70 5.06", "C -0.89 1.52 4.07", "H -1.91 1.55 3.68", "H -0.95 1.57 5.16", "H -0.37 2.41 3.72"], "nearest_atoms_of_the_slab": ["Al 0.00 0.00 0.00", "Al -1.42 2.45 -0.02", "Al 2.83 0.00 -0.01", "Al 1.41 2.45 -0.04", "Al -2.83 0.00 -0.01", "Al 1.41 -2.45 -0.01", "Al -1.42 -2.44 -0.04", "Al 0.00 -4.88 0.01", "Al -4.23 -2.44 0.01", "Al 4.23 -2.44 0.02"]}}, "as_the_other_functionals_relaxed_it": {"rev-vdW-DF2": {"lattice_longer_by_percent": 1.3, "distance_from_its_H_to_Al_ang": 2.07}, "vdW-DF2": {"lattice_longer_by_percent": 2.6, "binding": "No atom of it is within bonding distance of the surface, and it has no ordinary hydrogen bond.", "distance_from_its_H_to_Al_ang": 2.86}}, "orbital_levels_from_the_vacuum_eV": {"about": "An empty level within 1.2 eV of the vacuum is left out.", "r²SCAN+rVV10": {"free_adsorbate": {"highest_filled": -7.49}}}, "runs_below": "They are those on the slab with its adsorbate, and any that ran out of memory. The references' had like inputs, and are left out with their warnings. The first steps were stopped after six on purpose, which the DFT code can call a failure.", "run_times": ["relaxations with a learned potential, and not DFT (78 atoms): 9 s on one shared H100.", "search for poses with the learned potential PET-MAD-S 1.6.0 and D3 (78 atoms): 618 s on 16 vCPUs (Intel Xeon).", "r²SCAN+rVV10 first steps from several poses in the DFT code, 3 runs (78 atoms): 166 to 503 s each on 8 vCPUs (AMD EPYC, Intel Xeon).", "r²SCAN+rVV10 relaxation, 3 runs (78 atoms): 39 to 254 s each on 8 vCPUs (AMD EPYC, Intel Xeon).", "r²SCAN+rVV10 single point (78 atoms): 437 s on 8 vCPUs (Intel Xeon).", "rev-vdW-DF2 relaxation (78 atoms): 424 s on 8 vCPUs (Intel Xeon).", "rev-vdW-DF2 single point (78 atoms): 32 s on 8 vCPUs (AMD EPYC).", "vdW-DF2 relaxation (78 atoms): 345 s on 8 vCPUs (AMD EPYC).", "vdW-DF2 single point (78 atoms): 93 s on 8 vCPUs (Intel Xeon)."]}